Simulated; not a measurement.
{"formula": "Rb4Nb2Si8O23", "space_group": "P-1", "property": "spin–orbit splittings at the band edges", "method": {"name": "r²SCAN with spin–orbit coupling", "program": "dft", "known_error": "In our tests on 11 semiconductors with no atom heavier than tellurium, r²SCAN's split-off energies were typically 5% under the measured ones (in Carrier and Wei, arXiv:cond-mat/0403409), while its gaps are usually too narrow, and its spin splittings have had only one test against measurement (Sakano et al., arXiv:1205.3005)."}, "notes": ["The bands, and so the gap, were made self-consistent with spin–orbit coupling, with no atom moved.", "The crystal has an inversion, which with time reversal keeps every level twofold, so no band's spins are split.", "Coordinates of k are in the reciprocal axes of the conventional cell.", "The remaining notes are on the crystal's structure and ground state.", "In a wide-gap oxide of Ti, V, Nb, Ta, Mo or W, the gap in r²SCAN is typically 0 to 15% below the measured edge of absorption, by our tests."], "values": {"r²SCAN_gap_without_the_coupling_eV": 4.49, "r²SCAN_gap_with_the_coupling_eV": 4.49, "valence_top_at": "Γ", "conduction_bottom_at": "zone-boundary point k = (0.5, 0.5, 0)", "valence_spin_splitting_meV": 0, "valence_spin_splitting_coefficient_α_eV_Å": 0, "conduction_spin_splitting_meV": 0, "conduction_spin_splitting_coefficient_α_eV_Å": 0}, "structure": {"cell": {"a": 6.919, "b": 7.794, "c": 11.037, "alpha": 76.36, "beta": 89.03, "gamma": 71.54}, "sites": [["Rb", "2i", 0.291, 0.2792, 0.4934], ["Rb", "2i", 0.3147, 0.2225, 0.1475], ["Nb", "2i", 0.2152, 0.7559, 0.6808], ["Si", "2i", 0.0534, 0.3635, 0.7854], ["Si", "2i", 0.1562, 0.7969, 0.9971], ["Si", "2i", 0.1667, 0.8323, 0.368], ["Si", "2i", 0.4995, 0.302, 0.8046], ["O", "1a", 0, 0, 0], ["O", "2i", 0.0243, 0.5712, 0.7124], ["O", "2i", 0.0221, 0.7498, 0.2996], ["O", "2i", 0.0568, 0.0493, 0.3626], ["O", "2i", 0.0711, 0.6412, 0.0869], ["O", "2i", 0.1751, 0.7657, 0.8605], ["O", "2i", 0.2275, 0.7066, 0.5082], ["O", "2i", 0.293, 0.2455, 0.829], ["O", "2i", 0.3734, 0.8975, 0.6484], ["O", "2i", 0.3792, 0.7735, 0.0578], ["O", "2i", 0.3711, 0.821, 0.2881], ["O", "2i", 0.4567, 0.5191, 0.7451]], "relaxed_in": "r²SCAN", "starting_structure": "a measured one from the Crystallography Open Database"}, "ground_state": {"method": "r²SCAN", "program": "dft", "energy_above_hull_meV_per_atom": 0, "magnetic_order": "none"}, "notes_on_the_results": {"notes": ["Without the coupling, neither edge is a threefold level that lies clear of the other bands, so no split-off energy is given."]}, "run_times": {"this_property": ["r²SCAN+SOC single point with band energies (37 atoms, 18 k-points, with a search for the band edges over many further k-points): 39 s on 16 vCPUs (AMD EPYC)."]}}